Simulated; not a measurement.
{"formula": "CsRbNaP", "space_group": "P-3m1", "property": "spin–orbit splittings at the band edges", "method": {"name": "r²SCAN with spin–orbit coupling", "program": "dft", "known_error": "In our tests on 11 semiconductors with no atom heavier than tellurium, r²SCAN's split-off energies were typically 5% under the measured ones (in Carrier and Wei, arXiv:cond-mat/0403409), while its gaps are usually too narrow, and its spin splittings have had only one test against measurement (Sakano et al., arXiv:1205.3005)."}, "notes": ["The bands, and so the gap, were made self-consistent with spin–orbit coupling, with no atom moved.", "The crystal has an inversion, which with time reversal keeps every level twofold, so no band's spins are split."], "caution": "The crystal's structure or ground state is in some doubt; see the notes after the results.", "structure": {"cell": {"a": 5.276, "c": 11.685}, "sites": [["Cs", "2d", "1/3", "2/3", 0.0987], ["Rb", "2d", "1/3", "2/3", 0.4179], ["Na", "2c", 0, 0, 0.268], ["P", "2d", "1/3", "2/3", 0.734]], "relaxed_in": "r²SCAN+rVV10", "starting_structure": "a guess, made by putting other elements into another crystal's structure, and relaxing or resizing it with learned potentials"}, "values": {"r²SCAN_gap_without_the_coupling_eV": 0.82, "r²SCAN_gap_with_the_coupling_eV": 0.81, "valence_top_at": "H", "conduction_bottom_at": "Γ", "valence_spin_splitting_meV": 0, "valence_spin_splitting_coefficient_α_eV_Å": 0, "conduction_spin_splitting_meV": 0, "conduction_spin_splitting_coefficient_α_eV_Å": 0}, "ground_state": {"method": "r²SCAN+rVV10", "program": "dft", "energy_above_hull_meV_per_atom": 1, "magnetic_order": "none"}, "notes_on_the_results": {"notes": ["Without the coupling, neither edge is a threefold level that lies clear of the other bands, so no split-off energy is given.", "The remaining notes are on the crystal's structure and ground state.", "At its size, the gap in r²SCAN+rVV10 is typically 20 to 40% too narrow, by our tests, and can be under half the real one."]}, "run_times": {"this_property": ["r²SCAN single point, 2 runs (8 atoms): 7 s (196 k-points) and 10 s (50 k-points) on 4 vCPUs (Intel Xeon).", "r²SCAN single point with band energies, 3 runs (8 atoms, 108 k-points): from 7 s (bands at 21 k-points) to 19 s (bands at 82 k-points) on 4 vCPUs (Intel Xeon), summing to 34 s.", "r²SCAN+SOC single point with band energies (8 atoms, 75 k-points, with a search for the band edges over many further k-points): 8 s on 16 vCPUs (Intel Xeon).", "Together these used 5.5 vCPU-minutes."]}}